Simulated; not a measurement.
{"formula": "Pu3AsO3", "space_group": "R-3", "property": "relaxed structure and formation energy", "method": {"name": "r²SCAN", "program": "dft", "known_error": "On compounds of Pa to Cm in our tests, with or without rVV10, it missed over 50 measured formation enthalpies by 0.07 to 0.08 eV per atom and 147 volumes by 2.2% on average."}, "notes": ["A learned potential took the relaxation's first steps, and DFT finished it. No distortion of lower symmetry was looked for, except any that an order of spins or orbitals brings, so the crystal may be unstable against one.", "The values with spin–orbit coupling rest on a further run, with no atom moved and the spins started along c. All the others leave it out. With Pa to Cm we haven't tested the coupling's effect on the formation energy against measurement, and it can differ much between functionals and between programs.", "The hull is built from a list of measured and predicted phases of these elements, in the same method. Most of those were relaxed by a learned potential and then loosely by DFT, which in a few left the potential's cell as it was.", "In our tests the cohesive energies of Th to Cm missed by up to 1 eV per atom.", "The density takes Pu's mass number as 244.", "The states at the Fermi level are averaged over about 0.1 eV.", "Our list of phases has no other structure of this formula, so none was compared.", "A partly filled 5f shell has several states in r²SCAN, and a calculation can end in one that is up to 0.1 eV per atom above the lowest, with another gap and another ranking of the magnetic orders. In our tests, r²SCAN's volumes for metals with moments on plutonium ran from 6% too small to 10% too large.", "The moments on plutonium are the spins alone, without the orbital moment, which opposes the spin and is usually as large or larger. The real moments on plutonium, and their order, may be quite different, and in many such metals they vanish. With five 5f electrons plutonium's real moment is about 1 μB at most, and with six it is zero, so a larger spin here doesn't mean a larger real moment.", "Plutonium has no stable isotope, so this crystal is radioactive.", "DFT can miss strong correlation in the 5f bands of plutonium, so the real states at the Fermi level may be quite different.", "Without a U, r²SCAN can turn an insulating oxide or halide with moments into a metal.", "r²SCAN can give a metal moments that are too large, or that the real one lacks, and can choose the wrong order."], "caution": "Some of these results are doubtful; see the notes after them.", "values": {"formation_energy_eV_per_atom": -2.789, "energy_above_hull_meV_per_atom": 69, "cohesive_energy_eV_per_atom": 5.8, "band_gap_eV": 0.0, "states_at_fermi_level_per_eV_per_atom": 0.47, "unenhanced_sommerfeld_coefficient_mJ_per_K2_per_mol_of_atoms": 1.12, "density_g_per_cm3": 10.25, "volume_Å3_per_atom": 19.79, "magnetic_order": "ferromagnetic", "kind_of_order_is_decided_in_this_method": true, "net_moment_μB_per_formula_unit": 15.0, "formation_energy_with_spin_orbit_eV_per_atom": -2.766, "band_gap_with_spin_orbit_eV": 0.0, "states_at_fermi_level_with_spin_orbit_per_eV_per_atom": 0.87, "dimensions_of_bonding": 3, "is_polar": false, "nearest_neighbours_Å": {"Pu–O": 2.33, "Pu–As": 2.99}, "neighbours": {"Pu": "4 O (1 at 2.33 and 3 at 2.35 Å) and 2 As at 2.99 Å [distorted PuO₄As₂ trigonal prism]", "As": "6 Pu at 2.99 Å", "O": "4 Pu (1 at 2.33 and 3 at 2.35 Å)"}, "shortest_distances_of_other_pairs_Å": {"Pu–Pu": 3.7}, "lowest_mixture_of_other_formulas": [{"formula": "Pu2O3", "space_group": "Ia-3", "share_of_atoms": 0.714, "formation_energy_eV_per_atom": -3.435, "structure_is_from": "the Materials Project"}, {"formula": "PuAs", "space_group": "Fm-3m", "share_of_atoms": 0.286, "formation_energy_eV_per_atom": -1.414, "structure_is_from": "the Materials Project"}], "energy_above_that_mixture_meV_per_atom": 69}, "structure": {"cell": {"a": 6.762, "c": 20.991}, "sites": [["Pu", "18f", 0.0034, 0.3502, 0.4039], ["As", "6c", 0, 0, 0.166], ["O", "18f", 0.0049, 0.3186, 0.6254]], "relaxed_in": "r²SCAN", "before_relaxation": {"source": "a calculated one from the Alexandria database", "space_group": "R-3", "cell": {"a": 6.719, "c": 20.68}, "sites": [["Pu", "18f", 0.0022, 0.3486, 0.4037], ["As", "6c", 0, 0, 0.1665], ["O", "18f", 0.0049, 0.3236, 0.6242]]}}, "notes_on_the_results": {"notes": ["Through its 2 As and 4 O, Pu shares edges with 8 Pu, and corners with 6 Pu (Pu–O/As–Pu 103 to 176°).", "The formation energy is relative to distorted δ-Pu (not its usual form, antiferromagnetic in r²SCAN, unlike the real metal), black As (not its usual form) and O₂ molecules.", "Spin–orbit coupling's change in the states at the Fermi level is so large that it may come from a sharp peak in the density of states, and is then unreliable."]}, "run_times": {"relaxation_and_ground_state": ["The learned potential PET-OMat, first guess at the structure, which DFT may not use (14 atoms): 7 s on 4 vCPUs (AMD EPYC).", "r²SCAN single point (14 atoms, 50 k-points, spin-polarised): 1.9 min on 4 vCPUs (Intel Xeon).", "r²SCAN single point, 14 runs (spin-polarised): from 55 s (14 atoms, 128 k-points, light settings) to 29 min (56 atoms, 64 k-points, light settings) on 16 vCPUs, summing to 2.2 h.", "r²SCAN relaxation, 2 runs (spin-polarised): 6.2 min (14 atoms, 196 k-points, 7 steps) and 6.6 min (28 atoms, 98 k-points, 6 steps) on 16 vCPUs (Intel Xeon).", "r²SCAN single point with band energies, 3 runs (14 atoms, 400 k-points, spin-polarised): from 3.2 min (bands at 18 k-points) to 4.9 min (bands at 138 k-points) on 16 vCPUs (Intel Xeon), summing to 11 min.", "r²SCAN single point with density of states (14 atoms, 81 k-points, 648-point k-mesh for the density of states, spin-polarised): 55 s on 16 vCPUs (Intel Xeon).", "r²SCAN+SOC single point with density of states (14 atoms, 81 k-points, 648-point k-mesh for the density of states): 8.3 min on 16 vCPUs (Intel Xeon).", "Together these used 45 vCPU-hours."]}}